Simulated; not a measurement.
{"formula": "Ca2NiRh4B4", "space_group": "Fmmm", "property": "relaxed structure and formation energy", "method": {"name": "r²SCAN", "program": "dft", "known_error": "On alloys and other crystals with few anions or none in our tests, it missed measured formation enthalpies by 0.05 eV per atom and volumes by 1.5% on average. Its competing phases and elements may have used any of our builds. Put on one zero, their energies agreed within 0.13 meV per atom in nine of ten, but about one magnetic run in fifty ended in another state."}, "notes": ["A learned potential took the relaxation's first steps, and DFT finished it. No distortion of lower symmetry was looked for, except any that an order of spins or orbitals brings, so the crystal may be unstable against one.", "The hull is built from a list of measured and predicted phases of these elements, in the same method. Most of those were relaxed by a learned potential and then loosely by DFT, which in a few left the potential's cell as it was.", "In our tests the cohesive energies of 22 transition metals missed by 0.4 eV per atom on average, and a compound carries its elements' errors in proportion.", "The states at the Fermi level are averaged over about 0.1 eV.", "A label such as Rh1 counts that element's sites, in the structure's order.", "Our list of phases has no other structure of this formula, so none was compared."], "structure": {"cell": {"a": 5.484, "b": 9.314, "c": 11.225}, "sites": [["Ca", "8i", 0, 0, 0.3596], ["Ni", "4a", 0, 0, 0], ["Rh", "8e", 0.25, 0.25, 0], ["Rh", "8f", 0.25, 0.25, 0.25], ["B", "16m", 0, 0.1554, 0.1294]], "relaxed_in": "r²SCAN", "before_relaxation": {"source": "a calculated one, made by putting other elements into a structure from the Materials Project or the Crystallography Open Database and relaxing it with the learned potential PET-OMat", "space_group": "Fmmm", "cell": {"a": 5.504, "b": 9.447, "c": 11.238}, "sites": [["Ca", "8i", 0, 0, 0.3585], ["Ni", "4a", 0, 0, 0], ["Rh", "8e", 0.25, 0.25, 0], ["Rh", "8f", 0.25, 0.25, 0.25], ["B", "16m", 0, 0.1559, 0.1292]]}}, "values": {"formation_energy_eV_per_atom": -0.639, "energy_above_hull_meV_per_atom": 5, "cohesive_energy_eV_per_atom": 5.67, "band_gap_eV": 0.0, "states_at_fermi_level_per_eV_per_atom": 0.1, "unenhanced_sommerfeld_coefficient_mJ_per_K2_per_mol_of_atoms": 0.24, "density_g_per_cm3": 6.88, "volume_Å3_per_atom": 13.03, "magnetic_order": "none", "dimensions_of_bonding": 3, "is_polar": false, "nearest_neighbours_Å": {"Ni–B": 2.05, "Rh–B": 2.12, "Ca–B": 2.96}, "neighbours": {"Ca": "8 B (2 at 2.96, 4 at 3.10 and 2 at 3.21 Å), 8 Rh (4 at 2.97 and 4 at 3.13 Å), 1 Ca at 3.15 Å and 2 Ni at 3.16 Å", "Ni": "4 B at 2.05 Å, 4 Rh at 2.70 Å and 4 Ca at 3.16 Å", "Rh1": "4 B at 2.18 Å, 2 Ni at 2.70 Å, 4 Rh (2 at 2.74 and 2 at 2.81 Å) and 4 Ca at 3.13 Å", "Rh2": "4 B at 2.12 Å, 4 Rh (2 at 2.74 and 2 at 2.81 Å) and 4 Ca at 2.97 Å", "B": "1 Ni at 2.05 Å, 4 Rh (2 at 2.12 and 2 at 2.18 Å) and 4 Ca (1 at 2.96, 2 at 3.10 and 1 at 3.21 Å)"}, "lowest_mixture_of_other_formulas": [{"formula": "CaRh2B2", "space_group": "Fddd", "share_of_atoms": 0.526, "formation_energy_eV_per_atom": -0.696, "structure_is_from": "the Materials Project"}, {"formula": "Ca3Rh8B6", "space_group": "Fmmm", "share_of_atoms": 0.325, "formation_energy_eV_per_atom": -0.698, "structure_is_from": "the Materials Project"}, {"formula": "CaNi12B6", "space_group": "R-3m", "share_of_atoms": 0.091, "formation_energy_eV_per_atom": -0.36, "structure_is_from": "the Materials Project"}, {"formula": "Ca3Ni7B2", "space_group": "R-3m", "share_of_atoms": 0.057, "formation_energy_eV_per_atom": -0.316, "structure_is_from": "the Materials Project"}], "energy_above_that_mixture_meV_per_atom": 5}, "notes_on_the_results": {"notes": ["The formation energy is relative to fcc Ca, ferromagnetic fcc Ni, fcc Rh and α-rhombohedral B.", "No lower state came from starting with parallel or opposed spins.", "It has no gap, as the valence and conduction bands overlap, by at least 0.61 eV."]}, "run_times": {"relaxation_and_ground_state": ["The learned potential PET-OMat, first guess at the structure, which DFT may not use (11 atoms): 9 s on 4 vCPUs (Intel Xeon).", "r²SCAN single point, 10 runs: from 8 s (11 atoms, 60 k-points, spin-polarised) to 90 s (22 atoms, 120 k-points, spin-polarised, light settings) on 4 vCPUs, summing to 5.1 min.", "r²SCAN single point (22 atoms, 128 k-points, spin-polarised, light settings): 64 s on 16 vCPUs (Intel Xeon).", "r²SCAN relaxation (11 atoms, 256 k-points, 6 steps): 37 s on 4 vCPUs (Intel Xeon Platinum 8259CL).", "r²SCAN single point with band energies, 2 runs (11 atoms, 360 k-points): 28 s (bands at 251 k-points) and 68 s (bands at 22 k-points) on 4 vCPUs.", "r²SCAN single point with band energies (11 atoms, 360 k-points, bands at 848 k-points): 4 s on one H100 GPU.", "Together these used 47 vCPU-minutes and 4 s of an H100."]}}